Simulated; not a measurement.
{"what": "The passage of one O atom through graphene with a divacancy whose 4 rim atoms are replaced by O.", "series": ["Non-metal atoms through graphene with a divacancy whose 4 rim atoms are replaced by O (the atom changes)", "O atoms through openings in graphene (the opening changes)"], "method": "Plane-wave PAW DFT in VASP 6.6.1, with Gaussian smearing of 0.05 eV, and a correction of the energy for the cell's dipole. Structures, and every value that names no other method, are from r²SCAN+rVV10 on a shifted 2×2 k-mesh, at its own lattice constant. Structures, paths and vibrations are on quicker settings (450 eV, coarser grids and softer datasets), and the values under energies are single points at 500 eV. At each minimum and top the next lower total moment was tried too. So was the next higher, if the free guest and the empty sheet have that much, if moments were opposed, or if the gap for turning a spin was under 1.2 eV. Where a low-lying state had two or more unpaired electrons on separate atoms, one start with those opposed was tried as well. The values of HSE06+D3(BJ), rev-vdW-DF2, RPBE+D3(0) are single points at those structures, from r²SCAN+rVV10's lowest spin state and any of another total within 0.4 eV, and not their own minima or saddles. D3 is added by the library dftd3, with no three-body term. Each value under energies includes the change that r²SCAN+rVV10 gave on a shifted 4×4 k-mesh. The periodic cell is neutral, with one guest, and the sheet free-standing, with no substrate or field. Spin is collinear, with no spin–orbit coupling. Energies are static, with no zero-point or thermal terms, except where they say so.", "search": "The learned potential PET-MAD-S 1.6 proposed the structures: it dropped the atom on up to ten spots of each face (or of one, where they're alike) and put it at 16 random places in the sheet, all within 2.5 Å of the defect's middle, and relaxed 3 ways through, of which 1 had its minima relaxed in DFT. The minima and tops given here were then relaxed in r²SCAN+rVV10, with every atom free and the cell fixed, by our own optimiser. A hop's images were roughly relaxed across it, each with a spring to its proposed place, and its saddle was then converged with no spring. A saddle's order was tested only in the guest's own vibrations. The atom was also dropped into the widest channel in r²SCAN+rVV10 itself, and straight over the potential's best landing if that lay within the sheet and no other drop had reached it. The potential disfavours an unbonded atom, so DFT also tried it in the widest straight channel, which promised no lower way. The path is the lowest over all those hops, which may be joined through copies by symmetry. Hops that looked far lower than the highest weren't climbed. No path was tried on which the atom stays behind in place of one of the sheet's, or carries one away, so a lower route may exist.", "lab_check": "This kind missed its only measured barrier: r²SCAN+rVV10 gives 4.2 eV for H through flat graphene, four times the 1.0 eV that one lab infers for it (Sun et al., arXiv:1912.09220), perhaps of another process. H's binding to graphene is within 3% of a value inferred from its lifetime on graphite, and Si's bond in graphene's vacancy within 4% of its imaged length. Six of seven observed sites or moments are right. The exception is H on h-BN, which is seen on B in a thin film, and here rests unbonded. Nothing is checked for the chalcogenides, or for a barrier at a defect.", "known_errors": "The search can miss a lower path or minimum. Two random cases that were searched again, harder and from another seed, gave the same within 1 meV, which is too few to say how often. The cell's size is still untested for atoms. The other functionals are at the main one's lattice constant, so part of their spread is strain. In graphene and h-BN, RPBE gains about 0.8 eV for each Å by which the sheet's bonds lengthen in all, which can be most of a low barrier, and rev-vdW-DF2 a third of that. ", "definitions": "A minimum counts if the guest has pulled none of the sheet's atoms from its place and lies within 3.3 Å of the defect's axis, or else only where no other was found. A landing is the lowest such one that an atom dropped from that side relaxed into, which can lie within the sheet, or any lower one on the paths at over 0.5 Å from the middle on that side, if the way from there has the same top. A barrier is the path's top over that landing, so it leaves out the energy to get away again afterwards. The binding energy is the free atom's and the empty sheet's, less that of the deepest minimum that counts, which needn't lie on the path. A height is over the sheet's middle plane, as that lies about the atom. ", "doubts": ["Some of these results are doubtful; see the notes after them."], "empty_sheet": {"cell": "C66O4", "lattice_constant_A": 2.456, "faces_are_alike": true, "widest_straight_channel_radius_to_the_nuclei_A": 1.9, "buckling_A": 0.0, "cell_moment_muB": 0, "about": "It was relaxed from the lowest form that an earlier search, in our DFT code, had found from starts near the plain cut. One whose atoms have hopped to other sites could be lower.", "largest_move_as_the_opening_relaxed_A": 0.1}, "free_atom_moment_muB": {"r²SCAN+rVV10": 2.0, "HSE06+D3(BJ)": 2.0, "rev-vdW-DF2": 2.0, "RPBE+D3(0)": 2.0}, "outcome": "In r²SCAN+rVV10 the top lies 1.8 eV under the free atom, so the barrier and any rate are only those of moving between two bound sites, and not of getting free. The guest is one of the sheet's own elements, so it can fill an empty site, or change places with one of the sheet's atoms. Only its own passage was searched, and such an exchange may be far easier, so no rate is given. On this very path the guest pushes a like atom out of the lower face, and the highest point that was calculated before that lies only 0.4 eV over the landing, in r²SCAN+rVV10 on the quicker settings. So the element probably gets through far more easily than the barrier suggests, which is only that for the same atom to come out.", "energies": {"barrier_from_above_eV": {"r²SCAN+rVV10": 1.67, "HSE06+D3(BJ)": 1.9, "rev-vdW-DF2": 1.47, "RPBE+D3(0)": 1.13}, "binding_energy_eV": {"r²SCAN+rVV10": 3.46, "HSE06+D3(BJ)": 3.38, "rev-vdW-DF2": 3.72, "RPBE+D3(0)": 3.34}, "top_over_the_free_atom_eV": {"r²SCAN+rVV10": -1.79, "HSE06+D3(BJ)": -1.48, "rev-vdW-DF2": -2.25, "RPBE+D3(0)": -2.21}, "deepest_minimum_over_half_a_molecule_of_O₂_eV": {"r²SCAN+rVV10": -0.66, "HSE06+D3(BJ)": -0.7, "rev-vdW-DF2": -0.66, "RPBE+D3(0)": -0.46}, "top_over_half_a_molecule_of_O₂_eV": {"r²SCAN+rVV10": 1.01, "HSE06+D3(BJ)": 1.2, "rev-vdW-DF2": 0.81, "RPBE+D3(0)": 0.68}, "deepest_minimum_over_an_adatom_on_the_perfect_sheet_eV": {"r²SCAN+rVV10": -1.67, "HSE06+D3(BJ)": -1.78, "rev-vdW-DF2": -1.55, "RPBE+D3(0)": -1.52}, "top_over_an_adatom_on_the_perfect_sheet_eV": {"r²SCAN+rVV10": 0.0, "HSE06+D3(BJ)": 0.12, "rev-vdW-DF2": -0.07, "RPBE+D3(0)": -0.39}}, "agreement": {"barrier_from_above": "The 4 functionals span 0.77 eV (46% of r²SCAN+rVV10's value), and agree on the sign.", "binding_energy": "The 4 functionals span 0.38 eV (11% of r²SCAN+rVV10's value), and agree on the sign.", "top_over_the_free_atom": "The 4 functionals span 0.77 eV (43% of r²SCAN+rVV10's value), and agree on the sign."}, "the_guest's_vibrations_per_cm": {"about": "Harmonic, and negative where imaginary. The sheet is held still, so the top's lowest, which is taken as the one along the path, can be real. Those under about 100, or 200 for H, are within the noise.", "at_the_landing_from_above": [398, 462, 727], "at_the_top": [239, 352, 1118]}, "what_zero_point_energy_would_add_to_the_barrier_eV": -0.01, "landing_from_above": {"height_A": 1.42, "nearest_neighbours_A": {"C": [1.45, 1.45]}, "moment_in_the_guest's_paw_sphere_muB": 0.0, "guest_bader_charge_e": -0.88, "largest_move_of_a_sheet_atom_A": 0.28, "cell_moment_muB": 0}, "top_of_the_path": {"height_A": -1.55, "nearest_neighbours_A": {"C": [1.22]}, "moment_in_the_guest's_paw_sphere_muB": 0.0, "guest_bader_charge_e": -1.08, "largest_move_of_a_sheet_atom_A": 2.19, "sheet_bonds_opened": ["C–O from 1.38 to 2.85 Å"], "cell_moment_muB": 0, "energy_of_deforming_the_sheet_alone_eV": 4.34}, "held_in_the_widest_channel": {"about": "In r²SCAN+rVV10 on the quicker settings, with the atom held at the height at which that is narrowest, and all else roughly relaxed on a spring. It needn't be a minimum or a saddle.", "over_the_free_atom_eV": 1.95}, "path": {"about": "From above to below, in r²SCAN+rVV10 on the quicker settings and the coarser mesh. Energies count from the landing from above, and the images' include the smearing's entropy. Images are only roughly relaxed, on springs, and can lie a few per cent over a saddle. Of two humps in a hop that mirror each other only one was climbed.", "steps": [{"minimum_eV": 0.0, "height_A": 1.42, "nearest_neighbours_A": {"C": [1.45, 1.45]}}, {"hop": "climbed", "top_eV": 0.42, "images_height_A": [1.42, 1.39, 1.72, 1.42, 1.15], "images_eV": [0.0, 0.34, 0.42, 0.21, 0.09], "images_cell_moment_muB": [0.0, 0.0, 0.0, 0.0, 0.0]}, {"minimum_eV": 0.09, "height_A": 1.15, "nearest_neighbours_A": {"C": [1.25]}}, {"hop": "climbed", "top_eV": 1.78, "images_height_A": [1.15, 0.68, 0.26, -0.13, -0.54, -0.97, -1.34, -1.55, -1.64, -1.67, -1.51, -1.15], "images_eV": [0.09, 0.13, 0.27, 0.58, 1.02, 1.47, 1.73, 1.78, 0.51, 0.43, 0.18, 0.09], "images_cell_moment_muB": [0.0, 0.0, 0.0, 0.0, 0.0, 0.0, 0.0, 0.0, 0.0, 0.0, 0.0, 0.0]}, {"minimum_eV": 0.09, "height_A": -1.15, "nearest_neighbours_A": {"C": [1.25]}}, {"hop": "a copy of another by symmetry", "top_eV": 0.42, "images_height_A": [-1.15, -1.42, -1.72, -1.39, -1.42], "images_eV": [0.09, 0.21, 0.42, 0.34, 0.0], "images_cell_moment_muB": [0.0, 0.0, 0.0, 0.0, 0.0]}, {"minimum_eV": 0.0, "height_A": -1.42, "nearest_neighbours_A": {"C": [1.45, 1.45]}}], "crosses_this_far_from_the_axis_A": 1.7}, "structures": {"about": "Cartesian positions in Å, from r²SCAN+rVV10, of the guest and then of 24 of the sheet's atoms about its way.", "cell": [[14.737, 0.0, 0.0], [-7.368, 12.762, 0.0], [0.0, 0.0, 14.0]], "empty": ["C -1.78 2.49 0.00", "O -0.58 1.81 0.00", "C -1.82 3.89 0.00", "C 1.82 -3.89 0.00", "O 0.58 -1.81 0.00", "C 1.78 -2.49 0.00", "O 1.86 0.40 0.00", "C 3.05 -0.30 0.00", "C 0.63 2.49 0.00", "C 1.84 1.79 0.00", "C 2.99 -1.72 0.00", "C -4.28 -0.37 0.00", "C -3.07 -3.91 0.00", "C -1.85 -4.62 0.00", "C -4.30 -1.79 0.00", "C -3.07 -2.50 0.00", "C -3.05 0.30 0.00", "O -1.86 -0.40 0.00", "C -4.25 2.45 0.00", "C -2.99 1.72 0.00", "C -0.63 -3.90 0.00", "C 0.60 -4.62 0.00", "C -1.84 -1.79 0.00", "C -0.63 -2.49 0.00"], "landing_from_above": ["O -1.15 -1.99 1.51", "C -1.79 2.49 -0.04", "O -0.58 1.81 -0.05", "C -1.82 3.89 -0.03", "C 1.83 -3.89 0.03", "O 0.60 -1.83 -0.11", "C 1.80 -2.50 -0.02", "O 1.86 0.40 -0.05", "C 3.05 -0.30 -0.04", "C 0.62 2.48 -0.04", "C 1.84 1.78 -0.04", "C 3.00 -1.73 -0.03", "C -4.29 -0.36 0.02", "C -3.07 -3.89 0.08", "C -1.83 -4.61 0.08", "C -4.31 -1.79 0.03", "C -3.11 -2.49 0.10", "C -3.07 0.31 -0.02", "O -1.89 -0.40 -0.11", "C -4.25 2.46 -0.02", "C -2.99 1.73 -0.03", "C -0.60 -3.94 0.10", "C 0.60 -4.62 0.04", "C -1.86 -1.74 0.27", "C -0.58 -2.48 0.27"], "top_of_the_path": ["O -1.47 -1.66 -2.17", "C -1.81 2.50 0.05", "O -0.61 1.81 -0.02", "C -1.82 3.90 0.21", "C 1.85 -3.93 0.14", "O 0.63 -1.94 -0.33", "C 1.81 -2.53 -0.06", "O 1.86 0.38 -0.02", "C 3.05 -0.32 -0.02", "C 0.60 2.47 0.05", "C 1.83 1.77 0.04", "C 3.00 -1.74 -0.02", "C -4.30 -0.35 -0.46", "C -3.05 -3.91 -0.14", "C -1.84 -4.64 0.06", "C -4.25 -1.77 -0.46", "C -3.02 -2.54 -0.51", "C -3.18 0.56 -0.84", "O -2.56 0.46 -1.89", "C -4.26 2.48 0.12", "C -3.02 1.81 -0.07", "C -0.59 -3.96 0.07", "C 0.63 -4.66 0.21", "C -1.69 -2.12 -1.06", "C -0.54 -2.62 -0.29"]}, "notes_on_the_results": {"doubts": ["1 of the proposed minima didn't relax in DFT, and could be lower."]}, "run_times": ["r²SCAN+rVV10 relaxations of the perfect sheet's unit in VASP, at eight lattice constants (2 atoms): 292 s on 8 vCPUs (AMD EPYC).", "r²SCAN+rVV10 relaxation in VASP, with any trials of other spin states, 7 runs (70 to 71 atoms): 1,219 to 28,759 s each on 16 vCPUs (AMD EPYC, Intel Xeon).", "a search for resting places and paths, by the learned potential PET-MAD-S 1.6 (71 atoms): 290 s on 8 vCPUs (AMD EPYC).", "r²SCAN+rVV10 relaxation of one image across its path, in VASP, 14 runs (71 atoms): 1,458 to 3,708 s each on 16 vCPUs (AMD EPYC, Intel Xeon).", "r²SCAN+rVV10 search for a saddle in VASP, with the guest's vibrations and any trials of other spin states there, 2 runs (71 atoms): 3,873 to 5,484 s each on 16 vCPUs (AMD EPYC, Intel Xeon).", "single points in VASP, with any trials of other spin states, by r²SCAN+rVV10, rev-vdW-DF2, RPBE+D3(0), 3 runs (70 to 71 atoms): 3,358 to 7,559 s each on 16 vCPUs (AMD EPYC).", "single points in VASP, with any trials of other spin states, by r²SCAN+rVV10, HSE06+D3(BJ), 3 runs (70 to 71 atoms): 3,342 to 5,364 s each on 32 vCPUs (AMD EPYC, Intel Xeon).", "single points in VASP, with any trials of other spin states, by r²SCAN+rVV10 (70 atoms): 3,901 s on 16 vCPUs (Intel Xeon).", "the guest's vibrations by finite differences, in r²SCAN+rVV10, in VASP (71 atoms): 939 s on 16 vCPUs (AMD EPYC).", "single points in VASP, with any trials of other spin states, by r²SCAN+rVV10, rev-vdW-DF2, RPBE+D3(0), 2 runs (1 to 2 atoms): 398 to 596 s each on 8 vCPUs (AMD EPYC).", "single points in VASP, with any trials of other spin states, by r²SCAN+rVV10, HSE06+D3(BJ), 2 runs (1 to 2 atoms): 380 to 462 s each on 8 vCPUs (AMD EPYC).", "single points in VASP, with any trials of other spin states, by r²SCAN+rVV10 (1 atoms): 135 s on 8 vCPUs (AMD EPYC).", "r²SCAN+rVV10 relaxation in VASP, with any trials of other spin states (2 atoms): 500 s on 8 vCPUs (AMD EPYC)."]}